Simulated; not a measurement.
{"formula": "Sc6Ir5Au", "space_group": "Cmmm", "property": "Mössbauer parameters", "of": {"nucleus": "197Au"}, "method": {"name": "r²SCAN", "program": "dft", "known_error": "Those of linear gold(I) were 11 to 38% too small, and those of square-planar gold(III) up to 1.9 mm/s off, most of all where the measured one is near zero. These runs use the DFT code's usual PAW data, as the ground state did."}, "notes": ["The hyperfine field rests on the calculated magnetic order, leaves out its orbital and dipolar parts, which can be as large, and isn't given as a value. It has hardly been tested at this nucleus, and may be several times off.", "Spin–orbit coupling is left out, which can move the gradients at and beside Ir and Au. In our tests it moved some heavy elements' by next to nothing, and Bi's in Bi₂Se₃ by over half.", "The gradients are those of the magnetic state, whose order, uneven filling of the orbitals or slight distortion can give a site a gradient or an asymmetry that the structure's symmetry forbids.", "The line was fitted to shifts from −1.47 to +2.45 mm/s, so one outside that range may be further off."], "caution": "Some of these results are doubtful; see the notes after them.", "values": {"sites": {"Au": {"isomer_shift_mm_per_s": null, "quadrupole_splitting_mm_per_s": -0.16, "contact_hyperfine_field_T": null}}}, "structure": {"cell": {"a": 4.619, "b": 13.857, "c": 6.385}, "sites": [["Sc", "4k", 0, 0, 0.2449], ["Sc", "8n", 0, 0.3306, 0.2486], ["Ir", "2b", 0.5, 0, 0], ["Ir", "4i", 0, 0.1662, 0], ["Ir", "4j", 0, 0.1666, 0.5], ["Au", "2c", 0.5, 0, 0.5]], "relaxed_in": "r²SCAN", "starting_structure": "a calculated one from the Alexandria database"}, "ground_state": {"method": "r²SCAN", "program": "dft", "energy_above_hull_meV_per_atom": 35, "magnetic_order": "ferromagnetic", "kind_of_order_is_decided_in_this_method": false}, "notes_on_the_results": {"notes": ["The parameters are for atoms at rest. Velocities are for the γ ray of 77.3 keV. The splitting has the sign of eQVzz, for the ground level's tabulated quadrupole moment Q of +547 mb (Stone, IAEA, INDC(NDS)-0833, 2021).", "At Au the isomer shift comes out as +5.35 mm/s.", "At Au, a coarser mesh of k-points changes the quadrupole splitting by 0.12 mm/s.", "So its gradient, in 10²¹ V/m², isn't given as a value: Vzz = −1.29 along c and η = 0.92.", "At Au the calculation gives a contact hyperfine field of +2.3 T, counted as positive along the crystal's net spin moment.", "By Löwdin's projections in the DFT code, Au's d orbitals hold 9.58 electrons, and dxy + dx²−y² − (dxz + dyz)/2 − dz² is +0.01, with z along the axis of Vzz. These counts move charge from anions to cations, so they compare only between sites with like neighbours, and to about 0.03 electron. A positive imbalance makes Vzz more positive, but uneven p orbitals, which aren't counted, often outweigh it.", "The isomer shift is against a source in Pt, from the density at the nucleus by a straight line that is fitted to the measured shifts of 12 sites. It misses those by nearly a fifth of their range, so the shift isn't given as a value.", "The remaining notes are on the crystal's structure and ground state.", "The magnetic order is undecided, since the lowest states are too close to rank with confidence. DFT often gives a metal weak moments that the real one lacks, so this one's may not be real."]}, "run_times": {"this_property": ["r²SCAN single point with electric field gradients (12 atoms, 900 k-points, spin-polarised): 48 s on 16 vCPUs (AMD EPYC).", "r²SCAN single point with electric field gradients on a coarser k-mesh as a check (12 atoms, 432 k-points, spin-polarised): 3.8 min on 4 vCPUs (Intel Xeon).", "r²SCAN single point (12 atoms, 432 k-points, spin-polarised): 67 s on 16 vCPUs (Intel Xeon).", "Together these used 46 vCPU-minutes."]}}